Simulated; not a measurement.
{"fragment": "CH3C(CH2)CH3", "formula": "C4H8", "face": "Mo₃Si(110)", "about": "Part of a network of reactions for the thermal atomic layer deposition of Mo3Si on itself. The slab was cut from the crystal at rev-vdW-DF2's lattice (a = 4.891 Å), and is 6.7 Å thick, with its lowest 44% of atoms held and Si outermost. In rev-vdW-DF2 it had the lowest surface energy of 15 endings of 5 low-index faces that aren't polar, each in its smallest cell, at chemical potentials midway between those of the film's equilibria with its two neighbouring solids. In rev-vdW-DF2's tests of this slab with Cl, CO and an adatom, a finer k-mesh than the energies' moved an energy of adsorption by up to 0.008 eV (0.5%), a wider cell (where the site was the same) by 0.005 eV (0.3%), and more held layers by 0.05 eV (3.1%), where the percentages are of those energies' mean size.", "method": "Plane-wave PAW DFT. rev-vdW-DF2 made the structures and vibrations, from starts that learned potentials proposed, and r²SCAN+rVV10, optB88-vdW and RPBE are single points on those structures. optB88-vdW is close kin to rev-vdW-DF2, so their agreement shows little, and RPBE has no dispersion, so it binds large fragments too weakly. A star marks what is adsorbed. Each fragment is alone in its cell on a clean face, where a film that grows is crowded and rough. Energies are electronic, with no zero-point energy unless they say so. The slab is Mo48Si24, with its lowest 32 atoms held, in a cell of 1.35 nm² by 25 Å, with a dipole correction. Its k-mesh is 2×2 shifted for structures and 3×3 shifted for energies, which are extrapolated from a Gaussian smearing of 0.2 eV. Each energy had a search for lower electronic states. rev-vdW-DF2's also tested for a magnet, and the other methods have spin only where it found one. Free molecules and solids were relaxed in rev-vdW-DF2 too, in cells and meshes of their own, and each method has one cutoff for them and the slab. Atoms count as bonded within 1.22 times the sum of their covalent radii plus 0.1 Å, and hollows of different stacking aren't told apart. Wavenumbers are with the slab held still, so by the reduced mass the stretch of a bond to one of its atoms is too low, by up to about half where that atom is much the lighter.", "search": "The learned potential PET-MAD relaxed 112 starts, which were made by docking it at random sites. It then tried 64 changes to the lowest. Another learned potential relaxed 144 more starts. DFT relaxed 5 of the proposed structures.", "known_errors": ["Against 9 binding energies of H, O and small molecules on Ru, Rh and Ir, derived from measurements, the mean absolute error was 0.33 eV (29% of the mean size) in rev-vdW-DF2, 0.49 (43%) in r²SCAN+rVV10, 0.33 (29%) in optB88-vdW and 0.29 (25%) in RPBE. In rev-vdW-DF2, all of them were too strong. RPBE's error is mostly that of NH₃ and two alkanes, which it binds too weakly or not at all. In rev-vdW-DF2, 7 differences between them of over 0.2 eV (0.61 on average) were 25% off, and 100% had the right sign. So rev-vdW-DF2 missed our pass mark (0.2 eV and 25%, with differences under 50% off and 85% right in sign). Trends between faces are barely tested. No measured case had a halogen, a precursor or a large ligand, or was on Mo or a compound.", "A random 75 early fragments were searched again, about three times as hard and from another seed. In rev-vdW-DF2 that found a state over 0.1 eV lower (3% of a mean formation energy) in 6 of them, by at most 0.8 eV. The larger ones among them had had about 50 to 65 starts on PET-MAD, where later ones have 112."], "adsorption_energy_eV": {"reaction": "CH3C(CH2)CH3(g) → CH3C(CH2)CH3*", "rev-vdW-DF2": -0.59, "r²SCAN+rVV10": -0.65, "optB88-vdW": -0.66, "RPBE": 0.22, "range": "0.88 eV, 166% of their mean size (0.07 eV without RPBE)", "signs": "differ, but only by RPBE's"}, "formation_energy_eV": {"reaction": "4 CH4(g) → CH3C(CH2)CH3* + 4 H2(g)", "rev-vdW-DF2": 2.7, "r²SCAN+rVV10": 3.05, "optB88-vdW": 2.61, "RPBE": 3.89, "range": "1.28 eV, 42% of their mean size (0.44 eV without RPBE)", "signs": "agree"}, "desorption": {"about": "Whole, by detailed balance with an ideal gas, assuming that every collision sticks with no barrier, on 15 sites a nm². It may react sooner. The adsorbate's atoms vibrate harmonically on a rigid slab, with imaginary modes and those under 50 cm⁻¹ raised to that, which understates the entropy of what is loosely bound.", "°C": [200, 300, 400], "rev-vdW-DF2_zero_point_change_on_adsorbing_eV": 0.02, "free_energy_of_adsorption_at_10_Pa_eV": {"rev-vdW-DF2": [0.61, 0.85, 1.08], "r²SCAN+rVV10": [0.55, 0.79, 1.02], "optB88-vdW": [0.55, 0.78, 1.02]}, "log10_rate_constant_per_s": {"rev-vdW-DF2": [10.5, 11.4, 12.0], "r²SCAN+rVV10": [9.9, 10.9, 11.6], "optB88-vdW": [9.9, 10.9, 11.6], "range": [0.6, 0.5, 0.4]}, "unbound_at_this_structure_or_too_weakly_bound_for_a_rate_in": ["RPBE"]}, "in_rev-vdW-DF2": {"bonded": "no bond to the slab", "bonds_to_the_slab_Å": "none, and the nearest contact is 2.79 Å", "own_bonds_Å": {"C1–C4": 1.36, "C4–C5": 1.5, "C4–C9": 1.5}, "bader_charge_e": 0.02, "bader_charges_e": {"C1": -0.13, "C4": -0.01, "C5": 0.01, "C9": 0.01}, "work_function_eV": {"clean": 4.7, "with_it": 4.17}, "largest_move_of_a_slab_atom_Å": 0.13, "wavenumbers_cm-1": "18 47 78 85 140 171 178 227 381 414 432 724 800 874 924 942 969 1038 1050 1263 1350 1354 1372 1403 1417 1424 1441 1589 2913 2917 2960 2964 3023 3024 3044 3128", "poses_and_their_eV_above_it_on_the_structures_mesh": [["no bond to the slab", 0.0], ["no bond to the slab", 0.03], ["C to 1 Mo and 1 Si; C to 1 Mo", 0.03], ["no bond to the slab", 0.09]], "structure_Å": "C1 0.00 0.00 2.27; H2 0.42 -1.00 2.17; H3 -1.08 0.08 2.18; C4 0.74 1.03 2.77; C5 2.18 0.86 3.14; H6 2.80 1.67 2.71; H7 2.59 -0.10 2.81; H8 2.29 0.93 4.23; C9 0.12 2.34 3.14; H10 0.15 2.46 4.24; H11 0.69 3.18 2.72; H12 -0.92 2.42 2.81"}, "run_times": ["a search for a fragment's poses with the learned potential PET-MAD (84 atoms): 448 s on 16 vCPUs (AMD EPYC).", "relaxations with a learned potential, and not DFT (84 atoms): 22 s on one shared H100.", "rev-vdW-DF2 relaxation of a slab, 6 runs (72 to 84 atoms): 31 to 476 s each on 16 vCPUs (AMD EPYC, Intel Xeon).", "rev-vdW-DF2 single point on a slab, with a search for lower electronic states, 3 runs (72 to 84 atoms): 15 to 434 s each on 16 vCPUs (AMD EPYC, Intel Xeon).", "r²SCAN+rVV10 single point on a slab, with a search for lower electronic states, 2 runs (72 to 84 atoms): 108 to 240 s each on 16 vCPUs (AMD EPYC, Intel Xeon).", "optB88-vdW single point on a slab, with a search for lower electronic states, 2 runs (72 to 84 atoms): 43 to 46 s each on 16 vCPUs (AMD EPYC).", "RPBE single point on a slab, with a search for lower electronic states, 2 runs (72 to 84 atoms): 35 to 56 s each on 16 vCPUs (AMD EPYC).", "rev-vdW-DF2 force constants of an adsorbate by finite differences in the DFT code, 2 runs (84 atoms): 853 to 1,595 s each on 16 vCPUs (Intel Xeon)."]}